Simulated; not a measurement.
{"formula": "Ba3MgSb2O9", "space_group": "P6_3/mmc", "property": "relaxed structure and ground state", "method": {"name": "revPBE+D3", "program": "dft", "in_general": "The crystal is relaxed with density functional theory in a plane-wave PAW code, using revPBE+D3, with spin. That is revPBE, a GGA functional, with the D3(BJ) correction for dispersion forces. DFT starts from a learned potential's guess (PET-MAD or PET-OMat) where that lies near the starting structure, and from the starting structure too where the guess goes far. A few collinear magnetic orders are tried wherever a moment survives, and the relaxation keeps the starting symmetry unless such an order lowers it. All this is at 0 K, for perfectly ordered crystals, without zero-point energy, spin–orbit coupling or a Hubbard U."}, "structure": {"cell": {"a": 5.869, "c": 14.524}, "sites": [["Ba", "2b", 0, 0, 0.25], ["Ba", "4f", "1/3", "2/3", 0.0888], ["Mg", "2a", 0, 0, 0], ["Sb", "4f", "1/3", "2/3", 0.6511], ["O", "6h", 0.516, 0.032, 0.25], ["O", "12k", 0.1682, 0.3364, 0.5834]], "relaxed_in": "revPBE+D3", "starting_structure": "a measured one from the Crystallography Open Database", "before_relaxation": {"space_group": "P6_3/mmc", "cell": {"a": 5.844, "c": 14.409}, "sites": [["Ba", "2b", 0, 0, 0.25], ["Ba", "4f", "1/3", "2/3", 0.0911], ["Mg", "2a", 0, 0, 0], ["Sb", "4f", "1/3", "2/3", 0.6507], ["O", "6h", 0.5192, 0.0384, 0.25], ["O", "12k", 0.1695, 0.339, 0.5839]]}}, "values": {"volume_Å3_per_atom": 14.44, "density_g_per_cm3": 6.31, "formation_energy_eV_per_atom": -2.311, "band_gap_eV": 2.97, "least_direct_gap_eV": 2.97, "magnetic_order": "none"}, "measured": ["Measured at an unlisted temperature: a = 5.844 Å and c = 14.409 Å (Lufaso et al., Chemistry of Materials, 2005; COD 4000604). The relaxed volume is 1.7% larger. In the measured cell, the relaxed fractional coordinates put every atom within 0.04 Å of its measured place."], "notes_on_the_results": {"notes": ["Relaxed Ba₃MgSb₂O₉: space group P6_3/mmc, 30 atoms in the primitive cell, 14.44 Å³ per atom, 6.31 g/cm³", "Neighbours: Ba1 has 12 O (6 at 2.94 and 6 at 2.96 Å) [BaO₁₂ anticuboctahedron]. Ba2 has 12 O (6 at 2.94, 3 at 2.99 and 3 at 3.01 Å) [BaO₁₂ cuboctahedron]. Mg has 6 O at 2.09 Å [MgO₆ octahedron]. Sb has 6 O (3 at 1.95 and 3 at 2.10 Å) [SbO₆ octahedron, angles 78 to 97°]. O1 has 2 Sb at 2.10 Å (86° apart) and 4 Ba (2 at 2.94 and 2 at 2.99 Å). O2 has 1 Sb at 1.95 Å, 1 Mg at 2.09 Å and 4 Ba (2 at 2.94, 1 at 2.96 and 1 at 3.01 Å). The shortest Sb–Sb distance is 2.87 Å, Ba–Sb 3.48 Å and Ba–Mg 3.63 Å.", "Formation energy: −2.311 eV per atom, from bcc Ba (space group Im-3m), hcp Mg (space group P6_3/mmc), rhombohedral Sb (space group R-3m) and O₂ molecules.", "Magnetism: no moments survive from a start with parallel spins.", "Band gap (revPBE+D3): 2.97 eV, direct, at Γ."]}, "run_times": {"this_calculation": ["revPBE+D3 single point, 2 runs (30 atoms): 19 s (147 k-points) and 47 s (32 k-points, spin-polarised) on 4 vCPUs.", "revPBE+D3 relaxation (30 atoms, 32 k-points, 7 steps): 29 s on 4 vCPUs (Intel Xeon).", "revPBE+D3 single point with band energies (30 atoms, 32 k-points, bands at 40 k-points): 8 s on 16 vCPUs (AMD EPYC).", "revPBE+D3 single point with band energies (30 atoms, 32 k-points, bands at 3 k-points): 20 s on 4 vCPUs (Intel Xeon).", "s-dftd3, D3 dispersion energies at several volumes (30 atoms): 1 s on 4 vCPUs (Intel Xeon).", "Together these used 9.9 vCPU-minutes."]}}